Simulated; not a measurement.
{"reaction": "Ta(NEt)Cl3 → Ta(NEt)Cl2 + Cl", "what": "Loss of Cl from trichloro(ethylimido)tantalum as a radical, in the gas", "ligands": {"NEt": "ethylimido"}, "about": "Each species is calculated as one uncharged molecule in vacuum, in its lowest form found, whatever its form in a real solid, liquid or vapour. Molecules are chosen to fill series, and some have never been made.", "series": ["Loss of X from Ta(NEt)X3 as a radical, in the gas", "Loss of Cl from TaCl3Z (Z doubly bound) as a radical, in the gas"], "method": {"program": "The DFT code, in Gaussian basis sets, with all electrons and scalar relativity (X2C).", "structures": "Shapes, conformers and spins were searched with the learned potential OrbMol-v2. The lowest few of each spin were then relaxed in PBE0-D3(BJ), which also gave the harmonic vibrations. That used x2c-TZVPPall on C and H, and the energies' basis on other atoms.", "energies": "Single points on those structures, each with a search for lower electronic states, in x2c-TZVPPall (quadruple zeta from K on) with added diffuse functions, and with no counterpoise correction. Open shells are unrestricted, and so is a singlet where that lowers it. Each species has the spin that is lowest in ωB97M-V, which is the main method. ωB97M(2) is a double hybrid. Its second-order term can fail badly for a partly filled d shell, above all in the first row.", "CCSD(T)": "On restricted Hartree–Fock orbitals, in x2c-TZVPPall, plus MP2's change on going to x2c-QZVPPall with added diffuse functions. Hf to Hg instead have cc-pwCVTZ-PP and cc-pwCVQZ-PP, with core potentials. The valence is correlated, with any shells just under it, and the rest is frozen. It isn't extrapolated to a complete basis.", "thermal_terms": "An ideal gas at 1 bar, of rigid rotors with PBE0-D3(BJ)'s unscaled harmonic vibrations. The entropy of modes under about 100 cm⁻¹ is damped by Grimme's formula. Only one conformer counts, so entropies and free energies of floppy molecules are rough. All the methods share these terms, and the spin–orbit shift.", "charges_and_bond_orders": "Intrinsic charges and spin populations come from the DFT code's own form of intrinsic atomic orbitals, and bond orders are Wiberg–Mayer indices in similar orbitals.", "spin_orbit_coupling": "Its shift is that of self-consistent two-component PBE0, in a triple-zeta basis with spin–orbit core potentials on heavy atoms. A light degenerate radical has its first-order lowering instead, and a free F, Cl or Br atom has its hydride's shift plus that lowering (an atom's from the DFT code's built-in PBE atom)."}, "check_against_measurements": "On 30 measured transition metals' bond enthalpies (nearly all to F, Cl or methyl, and none of them to Zr or Hf), ωB97M-V is off by a mean of 18 kJ/mol (4.8%), and passes the marks that were set beforehand. Its changes between like molecules are 23% off, and 47 of the 49 clear ones have the right sign. The other methods' mean errors are PBE0-D3(BJ) 3.7%, r²SCAN-D4 6.2%, ωB97M(2) 5.3%, CCSD(T) 3.8% on 25. CCSD(T)'s leaves out 1 case with a free Cu atom or opposed spins, withheld by a rule made after this check showed that such values can be far off.", "check_of_the_search": "Of 139 random reactions that were searched again, with 2.5 times the effort and other random starts, 0 of 263 species and 2 of 32 saddles came out over 4 kJ/mol lower. The largest fall in a barrier was 41 kJ/mol (13%). The reaction enthalpies moved by a mean of 0.1 kJ/mol (0.04%). That leaves out 1 whose repeat hadn't ended.", "products_less_reactants": {"enthalpy_at_298_K_kJ_per_mol": {"ωB97M-V": 470.7, "PBE0-D3(BJ)": 472.4, "r²SCAN-D4": 478.5, "ωB97M(2)": 475.1, "CCSD(T)": 468.9}, "agreement": "The 5 values agree on its sign. They span 10 kJ/mol, or 2% of ωB97M-V's.", "its_parts_kJ_per_mol": {"ωB97M-V electronic energy": 477.9, "spin–orbit shift": -4.6, "PBE0-D3(BJ) zero-point energy": -4.9, "heating to 298 K": 2.4}, "PBE0-D3(BJ)_entropy_at_298_K_J_per_mol_K": 148, "ωB97M-V_Gibbs_energy_at_1_bar_kJ_per_mol": {"298 K": 427, "500 K": 396, "700 K": 366}, "D3(BJ)_dispersion's_part_of_PBE0's_value_kJ_per_mol": 8.7}, "the_broken_bond_in_PBE0-D3(BJ)": {"ligand": "Cl", "distances_Å": {"Ta–Cl": 2.285}, "bond_order": 0.96, "relaxed_force_constant_N_per_m": 267, "ligand's_intrinsic_charge_e": -0.34, "ligand's_Bader_charge_e": -0.59, "electronic_energy_to_part_the_unrelaxed_fragments_kJ_per_mol": 507, "their_relaxation_afterwards_kJ_per_mol": {"the rest": -28, "the ligand": 0}}, "ceilings_on_the_rate": {"method": "A rough ceiling, as no path was searched: the equilibrium constant, times the rate at which the two products would rejoin if every collision of hard spheres 5 Å across did so, and at most kT/h. A barrier to rejoining, a change of spin or the need to line up makes the real rate lower, perhaps by powers of ten. It's the forward rate alone, in the high-pressure limit, so a small molecule at a reactor's pressure can be far slower, and a surface far faster. The rates aren't checked against measurements, and an error of 10 kJ/mol changes one 8-fold at 300 °C. The methods share their entropies, whose error can be tenfold too, and isn't in the spread.", "200 °C": {"log10_of_the_rate_per_s": {"ωB97M-V": -34.4, "PBE0-D3(BJ)": -34.6, "r²SCAN-D4": -35.2, "ωB97M(2)": -34.9, "CCSD(T)": -34.2}, "spread_across_methods_in_powers_of_ten": 1.1, "in_ωB97M-V": {"set_by": "the products' parting", "ΔH_kJ_per_mol": 471, "log10_of_the_prefactor_of_exp(−ΔH/RT)_per_s": 17.6}}, "300 °C": {"log10_of_the_rate_per_s": {"ωB97M-V": -25.3, "PBE0-D3(BJ)": -25.5, "r²SCAN-D4": -26.0, "ωB97M(2)": -25.7, "CCSD(T)": -25.2}, "spread_across_methods_in_powers_of_ten": 0.9, "in_ωB97M-V": {"set_by": "the products' parting", "ΔH_kJ_per_mol": 471, "log10_of_the_prefactor_of_exp(−ΔH/RT)_per_s": 17.6}}, "400 °C": {"log10_of_the_rate_per_s": {"ωB97M-V": -19.0, "PBE0-D3(BJ)": -19.1, "r²SCAN-D4": -19.6, "ωB97M(2)": -19.3, "CCSD(T)": -18.8}, "spread_across_methods_in_powers_of_ten": 0.7, "in_ωB97M-V": {"set_by": "the products' parting", "ΔH_kJ_per_mol": 471, "log10_of_the_prefactor_of_exp(−ΔH/RT)_per_s": 17.5}}}, "species": [{"species": "Ta(NEt)Cl3", "name": "trichloro(ethylimido)tantalum", "formula": "C2H5Cl3NTa", "spin": "singlet", "starts_relaxed": {"by the learned potential": 24, "by DFT, until clearly higher": 2}, "in_PBE0-D3(BJ)": {"bonds_to_the_centre": [{"ligand": "NEt", "count": 1, "distances_Å": {"Ta–N": 1.737}, "bond_order": 2.14, "relaxed_force_constant_N_per_m": 835, "ligand's_intrinsic_charge_e": -0.26}, {"ligand": "Cl", "count": 3, "distances_Å": {"Ta–Cl": 2.285}, "bond_order": 0.96, "relaxed_force_constant_N_per_m": 267, "ligand's_intrinsic_charge_e": -0.34}], "angles_degrees": {"Cl–Ta–Cl": [112], "Cl–Ta–N": [107]}, "centre's_charge_e": {"intrinsic": 1.27, "Bader": 2.46}, "dipole_moment_D": 2.01, "highest_filled_level_eV": -7.92, "orbital_gap_eV": 5.84, "zero_point_energy_kJ_per_mol": 196.4, "entropy_at_298_K_J_per_mol_K": 439, "strongest_harmonic_infrared_bands_[cm⁻¹,km/mol]": [[403, 161], [1354, 82], [1383, 132], [3026, 36], [3139, 41]], "atoms_Å": "Ta 0.000 0.000 0.000; C 0.888 -2.492 -2.954; C -0.233 -1.482 -2.780; N -0.148 -0.804 -1.533; H 0.860 -3.239 -2.161; H 0.792 -3.001 -3.915; H 1.859 -1.996 -2.921; H -1.206 -1.981 -2.843; H -0.204 -0.740 -3.586; Cl 1.279 -1.342 1.336; Cl 1.012 2.010 -0.400; Cl -2.116 0.256 0.823"}}, {"species": "Ta(NEt)Cl2", "name": "dichloro(ethylimido)tantalum", "formula": "C2H5Cl2NTa", "spin": "doublet", "⟨S²⟩_in_ωB97M-V": 0.754, "starts_relaxed": {"by the learned potential": 32, "by DFT, until clearly higher": 2}, "in_PBE0-D3(BJ)": {"bonds_to_the_centre": [{"ligand": "NEt", "count": 1, "distances_Å": {"Ta–N": 1.743}, "bond_order": 2.16, "relaxed_force_constant_N_per_m": 807, "ligand's_intrinsic_charge_e": -0.29}, {"ligand": "Cl", "count": 2, "distances_Å": {"Ta–Cl": 2.295}, "bond_order": 0.91, "relaxed_force_constant_N_per_m": 251, "ligand's_intrinsic_charge_e": -0.38}], "angles_degrees": {"Cl–Ta–Cl": [133], "Cl–Ta–N": [113, 114]}, "centre's_charge_e": {"intrinsic": 1.06, "Bader": 2.03}, "centre's_intrinsic_spin_population": 1.12, "dipole_moment_D": 1.52, "highest_filled_level_eV": -6.46, "orbital_gap_eV": 3.9, "zero_point_energy_kJ_per_mol": 191.5, "entropy_at_298_K_J_per_mol_K": 422, "strongest_harmonic_infrared_bands_[cm⁻¹,km/mol]": [[396, 77], [436, 42], [1356, 63], [1373, 164], [3135, 46]], "atoms_Å": "Ta 0.000 0.000 0.000; C 0.407 -2.209 3.284; C 1.118 -2.235 1.941; N 0.632 -1.238 1.051; H -0.663 -2.372 3.154; H 0.801 -2.988 3.939; H 0.547 -1.244 3.773; H 0.990 -3.215 1.467; H 2.196 -2.096 2.081; Cl -2.101 0.711 0.590; Cl 1.453 0.615 -1.668"}}, {"species": "Cl", "name": "chlorine atom", "formula": "Cl", "smiles": "[Cl]", "spin": "doublet", "⟨S²⟩_in_ωB97M-V": 0.752}], "run_times": ["search over shapes, conformers and spins, with the learned potential OrbMol-v2, 2 runs (11 to 12 atoms): 32 to 49 s each on 4 vCPUs (AMD EPYC).", "PBE0-D3(BJ) relaxations and vibrations, in the DFT code, 2 runs (11 to 12 atoms): 331 to 420 s each on 8 vCPUs (AMD EPYC).", "single points in four functionals, with PBE0's charges and bond orders, in the DFT code, 2 runs (11 to 12 atoms): 116 to 178 s each on 8 vCPUs (AMD EPYC).", "PBE0-D3(BJ) relaxations and vibrations, in the DFT code (1 atoms): 5 s on 4 vCPUs (Intel Xeon).", "single points in four functionals, with PBE0's charges and bond orders, in the DFT code (1 atoms): 7 s on 4 vCPUs (Intel Xeon).", "PBE0 single points without and with spin–orbit coupling, in the DFT code, 3 runs (2 to 12 atoms): 3 to 111 s each on 4 vCPUs (AMD EPYC).", "CCSD(T) in a triple-zeta basis, and MP2 in a quadruple-zeta one, in the DFT code, 2 runs (11 to 12 atoms): 249 to 1,117 s each on 16 vCPUs (AMD EPYC).", "CCSD(T) in a triple-zeta basis, and MP2 in a quadruple-zeta one, in the DFT code (1 atoms): 4 s on 4 vCPUs (AMD EPYC).", "PBE0-D3(BJ) single points of the two unrelaxed fragments, in the DFT code (11 atoms): 34 s on 4 vCPUs (AMD EPYC)."]}